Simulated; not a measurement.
{"formula": "ZrO2", "space_group": "P4_2/mnm", "property": "effective masses", "method": {"name": "r²SCAN without spin–orbit coupling or phonons, as the bare bands' conductivity masses, averaged over each edge's carriers at 300 K", "program": "The DFT code and BoltzTraP2 26.3.1", "known_error": "In our tests against HSE06 with spin–orbit coupling, r²SCAN's mean masses were 8% off for the electrons of 12 semiconductors and 13% off for the holes of nine, which were mostly too light."}, "notes": ["A carrier's mass is the harmonic mean over directions.", "The distance to the next band is the least at one k-point, among the states within 0.1 eV of the edge.", "The remaining notes are on the crystal's structure and ground state.", "The gap in r²SCAN is typically 20 to 30% too narrow, by our tests."], "values": {"electron_mass_mₑ": 0.99, "electron_masses_by_direction_mₑ": {"in the ab plane": 1.1, "along c": 0.9}, "electron_density_of_states_mass_mₑ": 3.0, "effective_density_of_conduction_states_at_300_K_per_cm3": 1.3e+20, "conduction_bottom_at": "Γ", "distance_to_the_next_conduction_band_eV": 0.0, "hole_mass_mₑ": 1.9, "hole_masses_by_direction_mₑ": {"in the ab plane": 1.9, "along c": 2.1}, "hole_density_of_states_mass_mₑ": 2.0, "effective_density_of_valence_states_at_300_K_per_cm3": 6.8e+19, "valence_top_at": "Γ", "distance_to_the_next_valence_band_eV": 0.53}, "structure": {"cell": {"a": 4.868, "c": 3.257}, "sites": [["Zr", "2a", 0, 0, 0], ["O", "4f", 0.3057, 0.3057, 0]], "relaxed_in": "r²SCAN", "starting_structure": "a calculated one from the Open Quantum Materials Database"}, "ground_state": {"method": "r²SCAN", "program": "dft", "energy_above_hull_meV_per_atom": 62, "magnetic_order": "none"}, "notes_on_the_results": {"notes": ["The remaining notes are on the crystal's structure and ground state.", "The crystal lies 62 meV per atom above another structure of this formula, a measured one (COD 2300296) in space group P2_1/c."]}, "run_times": {"this_property": ["r²SCAN single point with band energies, 6 runs (6 atoms, 175 k-points): from 4 s (bands at 80 k-points) to 10 s (bands at 320 k-points) on 4 vCPUs, summing to 42 s.", "BoltzTraP2, band interpolation and Boltzmann transport (6 atoms, 4 bands, 801 irreducible k-points): 42 s on 4 vCPUs (Intel Xeon).", "Together these used 5.6 vCPU-minutes."]}}